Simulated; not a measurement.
{"material": "amorphous Al₂O₃ on Ge₇Sn", "family": "amorphous insulators on silicon, germanium and other cubic channels", "design": {"channel": "Ge7Sn", "host": "Al", "guest": null, "share": 0.5, "nitrogen": 0}, "what": "one periodic stack of amorphous Al₂O₃ and Ge₇Sn(001), with two interfaces", "formula": "Al64Sn12Ge76O112", "method": "A stack is periodic, with two abrupt interfaces on Ge₇Sn(001), and has no native oxide, interlayer, hydrogen or fixed charge. The insulator has just enough extra anions to take the electrons of the faces' cut bonds. The channel is an unstrained, ordered cell of eight atoms, and not a random alloy. The insulator was melted and quenched between the faces by the learned potential PET-MAD, with every mass set to 25 u, under restraints that keep the channel whole, its back bonds free of anions, the anions apart and the film unpolarised. Then r²SCAN relaxed it for up to about eight steps at one k-point, with the channel's inner planes held, and lined up the two sides by the potentials at their atoms. The insulator's edges are medians over 6 cells of the glass alone, which PET-MAD quenched and r²SCAN relaxed. They are from PBE0 with 1/ε∞ of exact exchange, in one snapshot of PET-MAD's zero-point and 300 K vibrations. The channel's edges are HSE06's at r²SCAN's lattice, with the valence edge raised as spin–orbit coupling raises r²SCAN's. The code is our DFT code, but for the channel's lattice and spin–orbit shift and the glass's ε∞, which are VASP's.", "check_against_measurements": {"summary": "This method failed its check, against internal photoemission from one group on 12 channels and photoemission from seven groups on silicon. Between channels, a change in the insulator's conduction edge over the channel's valence edge was 0.68 eV off (root mean square), where 0.5 was allowed and predicting no change gives 0.70. A change of insulator was 0.69 eV off for electrons, against 0.64, and 0.87 for holes, against 0.92. Without silica, both were about twice as far off as predicting no change. Against internal photoemission, the conduction edges of insulators other than silica lay 0.5 eV too low on silicon, on average, and 0.5 eV too high on germanium. Barriers for holes were 0.7 eV too high on average, and Al₂O₃'s and HfO₂'s on silicon 0.9 to 2.3 eV too high. Nine of the alloy channels weren't compared, SiGe among them. The channel's gap, which the barrier for electrons subtracts, is unchecked, as are the density, the permittivity and the bonds.", "properties": {}}, "caveats": ["The potential feels no long-range field, and it sets where the ions near the interface end up, and so the interface's dipole. Melting eight pairs again in r²SCAN moved their mean barriers by up to 0.7 eV, and the standard errors leave that out.", "A stack has a gap if r²SCAN gives it over 0.3 eV at its one k-point. The others are averaged in, and the mean is unsound if they are the majority.", "By our own rule, a cell is partly crystallised if its cations' strongest Bragg peak is over half a perfect crystal's. Glassy ones have 0.15 to 0.4 of it, and some lie between.", "The hybrid's gaps of these glasses can miss those of real films by about 2 eV either way. Silica's is 9.9 eV against a measured 8.9 (Afanas'ev and Stesmans, 2000)."], "caution": "Some of these results are doubtful; see the notes after them.", "against_photoemission": "In this design's mean, the insulator's conduction edge over the channel's valence edge is 0.32 eV above one group's measured value, and the barrier for holes is 0.88 eV above what follows from that group's gap of the insulator.", "this_stack": {"electron_barrier_ev": 2.6, "hole_barrier_ev": 4.63, "r2scan_gap_at_one_k_point_ev": 0.432}, "mean_of_all_stacks": {"electron_barrier_ev": 3.149, "hole_barrier_ev": 4.082, "percent_with_a_gap": 90.0}, "partly_crystallised": false, "strongest_bragg_peak_of_the_cations": 0.186, "mean_atom_of_the_channel_faces": {"bonds_to_insulator_anions": 2.125, "bonds_to_insulator_cations": 0.125, "bonds_along_the_face": 0.0, "share_with_under_four_bonds": 0.0}, "largest_force_left_ev_angstrom": 0.101, "quench_ps": 13.8, "structure_from_learned_potential": {"lattice_angstrom": [[11.592, 0.0, 0.0], [0.0, 11.592, 0.0], [0.0, 0.0, 31.992]], "sites_fractional": [["Ge", 0.0393, 0.0254, 0.4436], ["Ge", 0.2315, 0.2552, 0.4775], ["Ge", 0.053, 0.5382, 0.4636], ["Ge", 0.2499, 0.7523, 0.4641], ["Ge", 0.5278, 0.0003, 0.4408], ["Ge", 0.7387, 0.2786, 0.4489], ["Ge", 0.4821, 0.4735, 0.4647], ["Ge", 0.7351, 0.7346, 0.4555], ["Ge", 0.1397, 0.3832, 0.4165], ["Sn", 0.3698, 0.1494, 0.4173], ["Ge", 0.1424, 0.8707, 0.4083], ["Sn", 0.3882, 0.6321, 0.4158], ["Ge", 0.6098, 0.3845, 0.4057], ["Sn", 0.8812, 0.1481, 0.407], ["Ge", 0.6491, 0.8697, 0.4027], ["Sn", 0.8881, 0.6182, 0.4131], ["Ge", 0.0179, 0.2696, 0.3629], ["Ge", 0.2569, 0.0051, 0.3648], ["Ge", 0.0059, 0.7551, 0.3641], ["Ge", 0.257, 0.5019, 0.3664], ["Ge", 0.4983, 0.2551, 0.3618], ["Ge", 0.76, 0.0055, 0.3612], ["Ge", 0.5082, 0.7556, 0.3627], ["Ge", 0.7478, 0.5016, 0.3638], ["Ge", 0.125, 0.125, 0.3186], ["Ge", 0.375, 0.375, 0.3186], ["Ge", 0.125, 0.625, 0.3186], ["Ge", 0.375, 0.875, 0.3186], ["Ge", 0.625, 0.125, 0.3186], ["Ge", 0.875, 0.375, 0.3186], ["Ge", 0.625, 0.625, 0.3186], ["Ge", 0.875, 0.875, 0.3186], ["Ge", 0.0041, 0.9959, 0.2748], ["Ge", 0.2459, 0.2541, 0.2748], ["Ge", 0.0041, 0.4959, 0.2748], ["Ge", 0.2459, 0.7541, 0.2748], ["Ge", 0.5041, 0.9959, 0.2748], ["Ge", 0.7459, 0.2541, 0.2748], ["Ge", 0.5041, 0.4959, 0.2748], ["Ge", 0.7459, 0.7541, 0.2748], ["Ge", 0.125, 0.375, 0.228], ["Sn", 0.375, 0.125, 0.228], ["Ge", 0.125, 0.875, 0.228], ["Sn", 0.375, 0.625, 0.228], ["Ge", 0.625, 0.375, 0.228], ["Sn", 0.875, 0.125, 0.228], ["Ge", 0.625, 0.875, 0.228], ["Sn", 0.875, 0.625, 0.228], ["Ge", 0.0041, 0.2541, 0.1812], ["Ge", 0.2459, 0.9959, 0.1812], ["Ge", 0.0041, 0.7541, 0.1812], ["Ge", 0.2459, 0.4959, 0.1812], ["Ge", 0.5041, 0.2541, 0.1812], ["Ge", 0.7459, 0.9959, 0.1812], ["Ge", 0.5041, 0.7541, 0.1812], ["Ge", 0.7459, 0.4959, 0.1812], ["Ge", 0.125, 0.125, 0.1374], ["Ge", 0.375, 0.375, 0.1374], ["Ge", 0.125, 0.625, 0.1374], ["Ge", 0.375, 0.875, 0.1374], ["Ge", 0.625, 0.125, 0.1374], ["Ge", 0.875, 0.375, 0.1374], ["Ge", 0.625, 0.625, 0.1374], ["Ge", 0.875, 0.875, 0.1374], ["Ge", 0.9988, 0.9966, 0.0927], ["Ge", 0.2508, 0.2537, 0.0926], ["Ge", 0.9949, 0.4974, 0.0928], ["Ge", 0.253, 0.7482, 0.0936], ["Ge", 0.503, 0.9979, 0.0942], ["Ge", 0.7525, 0.2464, 0.0921], ["Ge", 0.5021, 0.4979, 0.0886], ["Ge", 0.7551, 0.7473, 0.0949], ["Ge", 0.1242, 0.379, 0.0495], ["Sn", 0.379, 0.1241, 0.0444], ["Ge", 0.119, 0.8618, 0.0521], ["Sn", 0.3764, 0.6349, 0.038], ["Ge", 0.625, 0.36, 0.0463], ["Sn", 0.8616, 0.1061, 0.0398], ["Ge", 0.6349, 0.8745, 0.0543], ["Sn", 0.8529, 0.6061, 0.0419], ["Ge", 0.0283, 0.229, 0.0048], ["Ge", 0.2354, 0.9866, 0.0072], ["Ge", 0.007, 0.7316, 0.0054], ["Ge", 0.2045, 0.5252, 0.0003], ["Ge", 0.5219, 0.2362, 0.9946], ["Ge", 0.69, 0.9996, 0.9907], ["Ge", 0.5412, 0.7626, 0.9991], ["Ge", 0.7472, 0.4504, 0.992], ["O", 0.4318, 0.5352, 0.7966], ["O", 0.1456, 0.6507, 0.4844], ["O", 0.2886, 0.4746, 0.7172], ["O", 0.1774, 0.5264, 0.886], ["Al", 0.8774, 0.8015, 0.6536], ["O", 0.9285, 0.8425, 0.5596], ["O", 0.2512, 0.4321, 0.9609], ["Al", 0.6499, 0.0971, 0.516], ["O", 0.4327, 0.8472, 0.9033], ["O", 0.1819, 0.3102, 0.8805], ["Al", 0.5195, 0.6597, 0.7678], ["Al", 0.8588, 0.5044, 0.8562], ["O", 0.6003, 0.2646, 0.8791], ["O", 0.4343, 0.2265, 0.6873], ["Al", 0.8665, 0.4274, 0.5244], ["Al", 0.8716, 0.9321, 0.5192], ["O", 0.921, 0.82, 0.9735], ["Al", 0.093, 0.0941, 0.9348], ["Al", 0.5749, 0.8933, 0.9127], ["O", 0.2124, 0.403, 0.799], ["O", 0.1389, 0.1687, 0.8141], ["Al", 0.6611, 0.6144, 0.9191], ["Al", 0.869, 0.3427, 0.7813], ["O", 0.149, 0.9408, 0.5527], ["O", 0.0017, 0.4894, 0.8207], ["O", 0.6156, 0.2018, 0.5506], ["Al", 0.3169, 0.1702, 0.7155], ["Al", 0.6428, 0.5944, 0.5331], ["O", 0.2509, 0.1292, 0.6046], ["Al", 0.195, 0.6738, 0.8756], ["O", 0.8072, 0.1447, 0.6202], ["Al", 0.4396, 0.5394, 0.8525], ["Al", 0.0298, 0.1678, 0.7172], ["Al", 0.4395, 0.8381, 0.643], ["Al", 0.1766, 0.435, 0.6772], ["Al", 0.243, 0.5663, 0.5955], ["Al", 0.1971, 0.9494, 0.7247], ["O", 0.7877, 0.0514, 0.534], ["O", 0.7561, 0.9814, 0.9371], ["O", 0.1439, 0.9095, 0.6311], ["O", 0.8775, 0.3016, 0.5525], ["Al", 0.6645, 0.6975, 0.6094], ["O", 0.6569, 0.7694, 0.8962], ["O", 0.8093, 0.5985, 0.696], ["O", 0.3176, 0.8039, 0.5166], ["Al", 0.2923, 0.5086, 0.7715], ["Al", 0.3733, 0.0522, 0.5867], ["O", 0.0083, 0.7157, 0.6645], ["O", 0.7987, 0.6034, 0.8941], ["O", 0.7518, 0.1115, 0.8536], ["Al", 0.0501, 0.6249, 0.7974], ["Al", 0.7848, 0.0009, 0.8184], ["O", 0.2229, 0.4439, 0.5632], ["O", 0.6553, 0.5945, 0.7561], ["O", 0.9607, 0.6562, 0.7539], ["O", 0.0311, 0.2349, 0.9463], ["Al", 0.523, 0.2432, 0.5876], ["O", 0.7716, 0.8549, 0.6874], ["O", 0.6291, 0.3803, 0.7079], ["O", 0.5727, 0.7577, 0.6472], ["O", 0.5674, 0.5385, 0.8826], ["Al", 0.2267, 0.1746, 0.8602], ["Al", 0.0846, 0.425, 0.8619], ["Al", 0.3532, 0.0024, 0.8036], ["O", 0.4788, 0.3125, 0.9507], ["Al", 0.7007, 0.1252, 0.9087], ["Al", 0.6269, 0.8415, 0.6928], ["O", 0.3636, 0.1338, 0.8425], ["O", 0.2197, 0.5703, 0.6513], ["O", 0.2654, 0.0435, 0.6881], ["O", 0.6583, 0.1565, 0.4661], ["O", 0.6209, 0.1295, 0.9709], ["O", 0.7745, 0.3911, 0.4823], ["O", 0.5207, 0.4935, 0.5202], ["Al", 0.0233, 0.9333, 0.59], ["O", 0.131, 0.0972, 0.9892], ["O", 0.4644, 0.5106, 0.6675], ["Al", 0.1647, 0.757, 0.652], ["O", 0.3432, 0.6608, 0.861], ["Al", 0.2679, 0.4154, 0.9087], ["Al", 0.3733, 0.4376, 0.542], ["Al", 0.7682, 0.1127, 0.7425], ["O", 0.3725, 0.8983, 0.5981], ["O", 0.6623, 0.7409, 0.5565], ["O", 0.287, 0.9327, 0.9607], ["O", 0.2099, 0.3364, 0.6384], ["O", 0.0895, 0.0405, 0.744], ["O", 0.044, 0.4737, 0.6969], ["O", 0.8223, 0.6349, 0.8209], ["Al", 0.7157, 0.4923, 0.7181], ["O", 0.8126, 0.7198, 0.613], ["O", 0.9282, 0.9374, 0.6354], ["O", 0.1454, 0.1089, 0.4729], ["O", 0.9912, 0.9878, 0.4946], ["O", 0.394, 0.5493, 0.5846], ["O", 0.8974, 0.0507, 0.7889], ["Al", 0.8567, 0.164, 0.5697], ["O", 0.6273, 0.5581, 0.5937], ["O", 0.5475, 0.3504, 0.6251], ["Al", 0.4135, 0.7947, 0.8524], ["O", 0.5834, 0.8017, 0.7432], ["O", 0.5671, 0.8984, 0.9684], ["Al", 0.8229, 0.7254, 0.5541], ["O", 0.0796, 0.9413, 0.8295], ["Al", 0.5101, 0.3606, 0.6789], ["O", 0.5038, 0.9789, 0.8042], ["O", 0.6882, 0.0086, 0.7731], ["O", 0.619, 0.6606, 0.9706], ["O", 0.8982, 0.825, 0.8827], ["O", 0.3667, 0.0424, 0.5338], ["O", 0.9967, 0.2735, 0.7608], ["O", 0.4009, 0.9068, 0.4513], ["O", 0.6198, 0.1193, 0.7154], ["O", 0.1876, 0.244, 0.7262], ["Al", 0.2506, 0.8359, 0.5665], ["O", 0.3998, 0.4164, 0.8831], ["Al", 0.7043, 0.2486, 0.8294], ["O", 0.5693, 0.0403, 0.8921], ["O", 0.5626, 0.9767, 0.4985], ["O", 0.7343, 0.857, 0.8249], ["O", 0.0036, 0.4711, 0.5078], ["O", 0.5159, 0.7519, 0.8146], ["O", 0.1758, 0.8048, 0.7091], ["O", 0.2124, 0.0743, 0.9011], ["Al", 0.2847, 0.9222, 0.9054], ["O", 0.7661, 0.2332, 0.7759], ["Al", 0.7817, 0.7404, 0.8618], ["Al", 0.0476, 0.8503, 0.8691], ["Al", 0.2639, 0.7526, 0.7507], ["Al", 0.1081, 0.0782, 0.5288], ["O", 0.6727, 0.4585, 0.9424], ["Al", 0.4132, 0.9269, 0.5051], ["O", 0.3874, 0.1063, 0.7583], ["O", 0.8828, 0.384, 0.9805], ["O", 0.8293, 0.4628, 0.7543], ["O", 0.1945, 0.7138, 0.5927], ["Al", 0.1731, 0.0593, 0.6434], ["O", 0.287, 0.8991, 0.766], ["O", 0.6315, 0.6454, 0.4791], ["Al", 0.3496, 0.5987, 0.6853], ["O", 0.5107, 0.9452, 0.6756], ["O", 0.0504, 0.1295, 0.6629], ["O", 0.9976, 0.0823, 0.5703], ["O", 0.809, 0.8056, 0.4983], ["Al", 0.8132, 0.6141, 0.7668], ["O", 0.3352, 0.7426, 0.6602], ["Al", 0.9001, 0.0795, 0.6532], ["O", 0.8022, 0.5726, 0.5377], ["Al", 0.5079, 0.4961, 0.6146], ["Al", 0.5465, 0.0967, 0.7671], ["O", 0.3518, 0.3972, 0.4877], ["O", 0.0055, 0.9876, 0.916], ["O", 0.5682, 0.1976, 0.8076], ["O", 0.3884, 0.6721, 0.7353], ["O", 0.1848, 0.2244, 0.5333], ["Al", 0.2369, 0.2913, 0.5858], ["O", 0.8796, 0.1225, 0.7064], ["O", 0.7987, 0.3741, 0.8324], ["O", 0.1977, 0.6355, 0.7776], ["Al", 0.6076, 0.8704, 0.792], ["Al", 0.5107, 0.1463, 0.8561], ["Al", 0.1431, 0.2873, 0.777], ["O", 0.9549, 0.4144, 0.8914], ["O", 0.1746, 0.8091, 0.9004], ["Al", 0.5506, 0.3899, 0.9102], ["Al", 0.9066, 0.3196, 0.931], ["O", 0.3903, 0.302, 0.5693], ["O", 0.0749, 0.7065, 0.8429], ["O", 0.8006, 0.224, 0.9232], ["Al", 0.8896, 0.9029, 0.9306], ["O", 0.3143, 0.9092, 0.8459], ["Al", 0.5264, 0.0992, 0.6715], ["Al", 0.0436, 0.0485, 0.7975], ["O", 0.4905, 0.1126, 0.6168], ["O", 0.1065, 0.6324, 0.9792], ["Al", 0.9636, 0.5986, 0.6992]]}, "structure_after_r2scan": {"lattice_angstrom": [[11.592, 0.0, 0.0], [0.0, 11.592, 0.0], [0.0, 0.0, 31.992]], "sites_fractional": [["Ge", 0.033, 0.0226, 0.4424], ["Ge", 0.2225, 0.2509, 0.4747], ["Ge", 0.043, 0.5351, 0.462], ["Ge", 0.241, 0.7486, 0.462], ["Ge", 0.5173, 0.9954, 0.4401], ["Ge", 0.7343, 0.2739, 0.4481], ["Ge", 0.4733, 0.4673, 0.4626], ["Ge", 0.7248, 0.7362, 0.4541], ["Ge", 0.1332, 0.3839, 0.4169], ["Sn", 0.3705, 0.1497, 0.4174], ["Ge", 0.1361, 0.87, 0.4075], ["Sn", 0.3845, 0.6309, 0.4162], ["Ge", 0.607, 0.38, 0.4051], ["Sn", 0.8813, 0.1499, 0.4064], ["Ge", 0.6428, 0.8719, 0.4022], ["Sn", 0.8807, 0.6213, 0.4136], ["Ge", 0.0178, 0.2705, 0.3617], ["Ge", 0.2556, 0.005, 0.365], ["Ge", 0.0023, 0.7526, 0.3632], ["Ge", 0.2549, 0.499, 0.366], ["Ge", 0.4965, 0.2529, 0.3607], ["Ge", 0.7588, 0.0051, 0.3611], ["Ge", 0.506, 0.7536, 0.3623], ["Ge", 0.7459, 0.4997, 0.3636], ["Ge", 0.125, 0.125, 0.3186], ["Ge", 0.375, 0.375, 0.3186], ["Ge", 0.125, 0.625, 0.3186], ["Ge", 0.375, 0.875, 0.3186], ["Ge", 0.625, 0.125, 0.3186], ["Ge", 0.875, 0.375, 0.3186], ["Ge", 0.625, 0.625, 0.3186], ["Ge", 0.875, 0.875, 0.3186], ["Ge", 0.0041, 0.9959, 0.2748], ["Ge", 0.2459, 0.2541, 0.2748], ["Ge", 0.0041, 0.4959, 0.2748], ["Ge", 0.2459, 0.7541, 0.2748], ["Ge", 0.5041, 0.9959, 0.2748], ["Ge", 0.7459, 0.2541, 0.2748], ["Ge", 0.5041, 0.4959, 0.2748], ["Ge", 0.7459, 0.7541, 0.2748], ["Ge", 0.125, 0.375, 0.228], ["Sn", 0.375, 0.125, 0.228], ["Ge", 0.125, 0.875, 0.228], ["Sn", 0.375, 0.625, 0.228], ["Ge", 0.625, 0.375, 0.228], ["Sn", 0.875, 0.125, 0.228], ["Ge", 0.625, 0.875, 0.228], ["Sn", 0.875, 0.625, 0.228], ["Ge", 0.0041, 0.2541, 0.1812], ["Ge", 0.2459, 0.9959, 0.1812], ["Ge", 0.0041, 0.7541, 0.1812], ["Ge", 0.2459, 0.4959, 0.1812], ["Ge", 0.5041, 0.2541, 0.1812], ["Ge", 0.7459, 0.9959, 0.1812], ["Ge", 0.5041, 0.7541, 0.1812], ["Ge", 0.7459, 0.4959, 0.1812], ["Ge", 0.125, 0.125, 0.1374], ["Ge", 0.375, 0.375, 0.1374], ["Ge", 0.125, 0.625, 0.1374], ["Ge", 0.375, 0.875, 0.1374], ["Ge", 0.625, 0.125, 0.1374], ["Ge", 0.875, 0.375, 0.1374], ["Ge", 0.625, 0.625, 0.1374], ["Ge", 0.875, 0.875, 0.1374], ["Ge", 0.9969, 0.996, 0.0919], ["Ge", 0.25, 0.254, 0.0925], ["Ge", 0.9944, 0.4952, 0.0927], ["Ge", 0.2522, 0.7486, 0.0935], ["Ge", 0.5018, 0.9983, 0.0945], ["Ge", 0.7517, 0.2459, 0.0919], ["Ge", 0.5011, 0.4977, 0.0891], ["Ge", 0.7563, 0.7457, 0.0949], ["Ge", 0.122, 0.3764, 0.0487], ["Sn", 0.3752, 0.1212, 0.0433], ["Ge", 0.1166, 0.8596, 0.0515], ["Sn", 0.3738, 0.6322, 0.0377], ["Ge", 0.6217, 0.3594, 0.0468], ["Sn", 0.8581, 0.1059, 0.0382], ["Ge", 0.6311, 0.8713, 0.0553], ["Sn", 0.8542, 0.6054, 0.0412], ["Ge", 0.0262, 0.2242, 0.0048], ["Ge", 0.2306, 0.9845, 0.0068], ["Ge", 0.0071, 0.7288, 0.0044], ["Ge", 0.2023, 0.5218, 0.0], ["Ge", 0.5196, 0.2341, 0.9956], ["Ge", 0.683, 0.9946, 0.9918], ["Ge", 0.5392, 0.7603, 0.0004], ["Ge", 0.7402, 0.4522, 0.9929], ["O", 0.4151, 0.5302, 0.7963], ["O", 0.1371, 0.6471, 0.4821], ["O", 0.2698, 0.4729, 0.7156], ["O", 0.1626, 0.521, 0.8867], ["Al", 0.8605, 0.8027, 0.6523], ["O", 0.9164, 0.842, 0.5583], ["O", 0.246, 0.4278, 0.9604], ["Al", 0.6384, 0.0956, 0.5153], ["O", 0.4194, 0.8421, 0.9027], ["O", 0.1668, 0.3054, 0.8796], ["Al", 0.503, 0.6544, 0.7672], ["Al", 0.8443, 0.499, 0.8551], ["O", 0.5878, 0.2608, 0.8797], ["O", 0.417, 0.2247, 0.6867], ["Al", 0.8541, 0.4282, 0.5231], ["Al", 0.8603, 0.9334, 0.5183], ["O", 0.917, 0.81, 0.9715], ["Al", 0.0812, 0.0888, 0.9348], ["Al", 0.5605, 0.8881, 0.913], ["O", 0.1981, 0.3981, 0.7974], ["O", 0.1236, 0.1627, 0.813], ["Al", 0.6496, 0.6103, 0.9193], ["Al", 0.8505, 0.3356, 0.7805], ["O", 0.1356, 0.9382, 0.5517], ["O", 0.9879, 0.4862, 0.8215], ["O", 0.5971, 0.1997, 0.5489], ["Al", 0.3, 0.1676, 0.7154], ["Al", 0.63, 0.5937, 0.5309], ["O", 0.2359, 0.1271, 0.6033], ["Al", 0.1802, 0.6684, 0.8762], ["O", 0.7956, 0.1467, 0.619], ["Al", 0.425, 0.5324, 0.8523], ["Al", 0.0138, 0.1636, 0.7167], ["Al", 0.4223, 0.8351, 0.6421], ["Al", 0.1578, 0.4338, 0.6753], ["Al", 0.2271, 0.5645, 0.5938], ["Al", 0.1804, 0.9451, 0.7235], ["O", 0.7761, 0.0517, 0.5341], ["O", 0.7468, 0.9764, 0.9377], ["O", 0.1283, 0.9087, 0.6307], ["O", 0.8636, 0.3023, 0.5514], ["Al", 0.6482, 0.6974, 0.6072], ["O", 0.6435, 0.7649, 0.8961], ["O", 0.7922, 0.5995, 0.6988], ["O", 0.3048, 0.8018, 0.5151], ["Al", 0.2764, 0.5046, 0.7704], ["Al", 0.3582, 0.0493, 0.5859], ["O", 0.9901, 0.7161, 0.6635], ["O", 0.7849, 0.5986, 0.8928], ["O", 0.7398, 0.1051, 0.8539], ["Al", 0.0356, 0.6204, 0.7975], ["Al", 0.7701, 0.9943, 0.8182], ["O", 0.208, 0.4431, 0.5608], ["O", 0.6373, 0.5869, 0.7568], ["O", 0.9474, 0.6516, 0.7539], ["O", 0.0196, 0.2302, 0.9465], ["Al", 0.5068, 0.2417, 0.5864], ["O", 0.7542, 0.8571, 0.6856], ["O", 0.6123, 0.3771, 0.7061], ["O", 0.5565, 0.7561, 0.6455], ["O", 0.5513, 0.5344, 0.884], ["Al", 0.2115, 0.1694, 0.8591], ["Al", 0.0679, 0.4209, 0.8631], ["Al", 0.3369, 0.9972, 0.803], ["O", 0.4726, 0.3106, 0.9523], ["Al", 0.6902, 0.118, 0.9098], ["Al", 0.6099, 0.8396, 0.6915], ["O", 0.3496, 0.1279, 0.8427], ["O", 0.2025, 0.5687, 0.6495], ["O", 0.2498, 0.0411, 0.6875], ["O", 0.6535, 0.1523, 0.4653], ["O", 0.6147, 0.1251, 0.9715], ["O", 0.7631, 0.3909, 0.4808], ["O", 0.5087, 0.4919, 0.5181], ["Al", 0.0103, 0.9328, 0.589], ["O", 0.1226, 0.0932, 0.9889], ["O", 0.4472, 0.509, 0.6657], ["Al", 0.1482, 0.7553, 0.6509], ["O", 0.3289, 0.6544, 0.8615], ["Al", 0.2547, 0.4093, 0.9079], ["Al", 0.3587, 0.4366, 0.5399], ["Al", 0.7533, 0.105, 0.7424], ["O", 0.3564, 0.8954, 0.5971], ["O", 0.6481, 0.7404, 0.5543], ["O", 0.2774, 0.9308, 0.9596], ["O", 0.1916, 0.336, 0.6361], ["O", 0.0723, 0.035, 0.7429], ["O", 0.0258, 0.474, 0.6947], ["O", 0.807, 0.6297, 0.8197], ["Al", 0.6983, 0.4878, 0.7184], ["O", 0.7961, 0.721, 0.6116], ["O", 0.9125, 0.9373, 0.6337], ["O", 0.1446, 0.0998, 0.4715], ["O", 0.9785, 0.9931, 0.4936], ["O", 0.3787, 0.548, 0.5826], ["O", 0.8813, 0.0436, 0.7877], ["Al", 0.847, 0.1646, 0.5689], ["O", 0.6113, 0.558, 0.5916], ["O", 0.5315, 0.3492, 0.6237], ["Al", 0.3992, 0.7883, 0.852], ["O", 0.5689, 0.7956, 0.7417], ["O", 0.5569, 0.894, 0.9687], ["Al", 0.8086, 0.7267, 0.5524], ["O", 0.0633, 0.9367, 0.8293], ["Al", 0.4924, 0.3591, 0.6774], ["O", 0.486, 0.9704, 0.8014], ["O", 0.6727, 0.0032, 0.7733], ["O", 0.6144, 0.6584, 0.9711], ["O", 0.8835, 0.8209, 0.8819], ["O", 0.3546, 0.0389, 0.5329], ["O", 0.9795, 0.2686, 0.7607], ["O", 0.3912, 0.9026, 0.4506], ["O", 0.6016, 0.1132, 0.7153], ["O", 0.1693, 0.2388, 0.7257], ["Al", 0.2366, 0.8328, 0.5647], ["O", 0.3868, 0.4081, 0.8824], ["Al", 0.69, 0.2415, 0.8298], ["O", 0.5567, 0.0361, 0.8928], ["O", 0.5521, 0.9738, 0.4979], ["O", 0.7184, 0.8506, 0.824], ["O", 0.9922, 0.4684, 0.5062], ["O", 0.5004, 0.7464, 0.8137], ["O", 0.1602, 0.7999, 0.7082], ["O", 0.1985, 0.0696, 0.9003], ["Al", 0.2715, 0.9178, 0.9045], ["O", 0.7487, 0.2263, 0.7756], ["Al", 0.7669, 0.7352, 0.8608], ["Al", 0.0336, 0.8461, 0.8692], ["Al", 0.2479, 0.7488, 0.7503], ["Al", 0.0984, 0.0761, 0.5275], ["O", 0.6634, 0.4564, 0.9431], ["Al", 0.4021, 0.9242, 0.5042], ["O", 0.3702, 0.1051, 0.7585], ["O", 0.8724, 0.3818, 0.9808], ["O", 0.8123, 0.4568, 0.7542], ["O", 0.1788, 0.7122, 0.5912], ["Al", 0.1583, 0.0587, 0.6427], ["O", 0.2686, 0.896, 0.7654], ["O", 0.6213, 0.6454, 0.477], ["Al", 0.332, 0.5958, 0.684], ["O", 0.4929, 0.9423, 0.6744], ["O", 0.0348, 0.1271, 0.6623], ["O", 0.9872, 0.0823, 0.5693], ["O", 0.7971, 0.8075, 0.4973], ["Al", 0.798, 0.6101, 0.7653], ["O", 0.3188, 0.7394, 0.6591], ["Al", 0.8851, 0.0786, 0.6524], ["O", 0.7899, 0.5732, 0.5361], ["Al", 0.4926, 0.4953, 0.6129], ["Al", 0.5296, 0.0919, 0.7672], ["O", 0.3404, 0.3937, 0.4856], ["O", 0.994, 0.9814, 0.9161], ["O", 0.5536, 0.1894, 0.8088], ["O", 0.3718, 0.6674, 0.7346], ["O", 0.1731, 0.2227, 0.5309], ["Al", 0.2214, 0.2911, 0.5839], ["O", 0.863, 0.1183, 0.7057], ["O", 0.784, 0.3676, 0.8319], ["O", 0.1824, 0.6313, 0.7772], ["Al", 0.5925, 0.8647, 0.7906], ["Al", 0.4959, 0.144, 0.8577], ["Al", 0.1262, 0.2831, 0.7764], ["O", 0.9383, 0.4091, 0.8917], ["O", 0.1609, 0.8049, 0.9003], ["Al", 0.5405, 0.3864, 0.9108], ["Al", 0.8935, 0.315, 0.9319], ["O", 0.3751, 0.3016, 0.5679], ["O", 0.0605, 0.7015, 0.8433], ["O", 0.7885, 0.2193, 0.9234], ["Al", 0.8781, 0.8966, 0.9304], ["O", 0.3003, 0.9033, 0.8454], ["Al", 0.5081, 0.0963, 0.6713], ["Al", 0.0276, 0.0419, 0.7965], ["O", 0.4743, 0.1117, 0.6163], ["O", 0.1059, 0.6295, 0.9782], ["Al", 0.9475, 0.5992, 0.6988]]}, "definitions": "The barrier for holes is the channel's valence edge less the insulator's, and that for electrons is the insulator's conduction edge less the channel's. By our own rule, the glass's valence edge passes over one filled level for every 20 anions, which in oxides usually puts it 0.2 to 0.7 eV under the highest, and with nitrogen can put it further. Its conduction edge passes over up to as many empty levels that are spread over fewer than ten atoms.", "notes_on_the_results": {"caveats": ["The channel has next to no gap in this calculation, and any that the real one has would lower the barrier for electrons."]}, "run_times": ["r²SCAN and HSE06 on the channel's crystal in our DFT code (8 atoms): 55 s on 16 vCPUs (Intel Xeon).", "melt, quench and vibrations of the glass with PET-MAD, 6 runs (125 atoms): 1,840 to 2,189 s each on 4 vCPUs (Intel Xeon).", "r²SCAN relaxation of the glass in our DFT code, 6 runs (125 atoms): 111 to 282 s each on 16 vCPUs (AMD EPYC, Intel Xeon).", "levels of the glass in our DFT code, once with HSE06 and twice with dielectric-dependent PBE0, 6 runs (125 atoms): 141 to 354 s each on 16 vCPUs (AMD EPYC, Intel Xeon).", "melt and quench of the insulator on the channel with PET-MAD, 10 runs (264 atoms): 916 to 7,910 s each on 16 vCPUs (AMD EPYC, Intel Xeon).", "r²SCAN relaxation of the stack in our DFT code, 10 runs (264 atoms): 167 to 1,078 s each on 16 vCPUs (AMD EPYC, Intel Xeon)."]}